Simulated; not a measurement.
{"formula": "CuWO4", "space_group": "P-1", "property": "vacancy", "of": {"defect": "W vacancy", "charge": 0}, "method": {"name": "r²SCAN supercell, relaxed in a fixed cell", "program": "dft", "known_error": "In 25 pure metals the vacancy's energy was 0.3 eV from the measured one on average and up to 1.1 eV off, and five vacancies other than O's in compounds with a gap were 0.2 to 1.1 eV too low; no alloy or metallic compound was checked, and of magnetic compounds only two oxides, whose O vacancies were 0.3 and 0.9 eV too high."}, "notes": ["Only the neutral defect was calculated, though in a crystal with a gap a charged one may cost less.", "The values leave out spin–orbit coupling.", "The remaining notes are on the crystal's structure and ground state.", "r²SCAN can choose the wrong magnetic order, or give one to a crystal that really has none."], "caution": "The crystal's structure or ground state is in some doubt; see the notes after the results.", "values": {"formation_energy_with_its_atom_put_in_its_element_eV": null, "element_as": null, "change_of_net_moment_muB": null}, "structure": {"cell": {"a": 4.72, "b": 4.874, "c": 5.874, "alpha": 87.78, "beta": 82.03, "gamma": 86.96}, "sites": [["Cu", "2i", 0.0065, 0.2476, 0.3447], ["W", "2i", 0.4779, 0.2551, 0.8279], ["O", "2i", 0.2348, 0.9036, 0.3806], ["O", "2i", 0.2491, 0.4297, 0.649], ["O", "2i", 0.2832, 0.9485, 0.911], ["O", "2i", 0.2858, 0.4289, 0.1206]], "relaxed_in": "r²SCAN", "starting_structure": "a measured one from the Crystallography Open Database"}, "ground_state": {"method": "r²SCAN", "program": "dft", "energy_above_hull_meV_per_atom": 4, "magnetic_order": "antiferromagnetic"}, "notes_on_the_results": {"notes": ["Its energy isn't settled. It changes the moments of atoms over 5.0 Å away by up to 0.5 μB, so the supercell has left the crystal's magnetic state. In a supercell of 96 atoms that repeats every 10.9 Å, the calculation gave 13.04 eV for the vacancy, against bcc W (space group Im-3m). A lone vacancy's energy in this crystal may be very different, so nothing here counts as a value. A learned potential (PET-OMat) gave DFT its first guess. Six further starting structures for DFT had a new bond or two between the vacancy's anions. Those gave no clearly lower form.", "The remaining notes are on the crystal's structure and ground state.", "Without a U, the gap in r²SCAN of a compound with moments on an open d shell can be several times too narrow."]}, "run_times": {"this_property": ["The learned potential PET-OMat, relaxations of a supercell with a vacancy (95 atoms, 1 defect position): 3.0 min on 16 vCPUs (AMD EPYC).", "r²SCAN relaxation in a fixed cell, 9 runs (8 k-points, spin-polarised): from 2.1 min (96 atoms, 6 steps) to 7.2 min (95 atoms, 14 steps) on 16 vCPUs (AMD EPYC), summing to 49 min.", "r²SCAN single point, 8 runs (spin-polarised): from 6 s (24 atoms, 32 k-points) to 4.2 min (95 atoms, 3×3×3 k-mesh) on 16 vCPUs (AMD EPYC), summing to 12 min.", "Together these used 17 vCPU-hours.", "Its runs, timed or not, include those on the perfect crystal, but not any shared ones behind its element's energy."]}}